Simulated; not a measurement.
{"formula": "SrCu2Zn", "space_group": "R3m", "property": "plasma frequency and Fermi velocity", "method": {"name": "r²SCAN", "program": "The DFT code and BoltzTraP2 26.3.1", "known_error": "In our tests on 28 metals, its plasma frequencies missed the measured ones by 13% in the median and were mostly too high, most of all in the magnets Fe and FeSn, at 1.7 and 2.6 times the measured."}, "notes": ["BoltzTraP2 interpolated the bands from 264 irreducible k-points. The sums over the Fermi surface are at 300 K, without spin–orbit coupling. The plasma frequency is Drude's, unscreened. All electrons are taken to have one mean free path λ, which isn't calculated. Correlations that make electrons heavier are left out."], "structure": {"cell": {"a": 4.23, "c": 16.002}, "sites": [["Sr", "3a", 0, 0, 0], ["Cu", "3a", 0, 0, 0.1903], ["Cu", "3a", 0, 0, 0.5046], ["Zn", "3a", 0, 0, 0.8099]], "relaxed_in": "r²SCAN", "starting_structure": "a calculated one from the Alexandria database"}, "values": {"plasma_frequency_eV": 5.89, "rms_fermi_velocity_1e5_m_per_s": 7.86, "resistivity_times_mean_free_path_1e-16_ohm_m2": 12.1, "lowest_plasma_frequency_eV": 3.37, "highest_plasma_frequency_eV": 6.81, "resistivity_times_mean_free_path_along_best_axis_1e-16_ohm_m2": 9.51, "resistivity_times_mean_free_path_along_worst_axis_1e-16_ohm_m2": 26.2}, "ground_state": {"method": "r²SCAN", "program": "dft", "energy_above_hull_meV_per_atom": 24, "magnetic_order": "none"}, "notes_on_the_results": {"notes": ["The plasma frequency is 6.81 eV in the ab plane and 3.37 along c, with a root mean square of 5.89. On their own k-mesh, these sums have 0.44 states per eV and atom at the Fermi level.", "The resistivity times λ is 9.51 × 10⁻¹⁶ Ω m² in the ab plane and 26.2 along c, with a harmonic mean of 12.1.", "The remaining notes are on the crystal's structure and ground state.", "The crystal lies 24 meV per atom above another structure of this formula, one from OQMD in space group R-3m."]}, "run_times": {"this_property": ["r²SCAN single point with band energies, 3 runs (4 atoms, 675 k-points): from 27 s (bands at 133 k-points) to 33 s (bands at 320 k-points) on 4 vCPUs (Intel Xeon), summing to 91 s.", "BoltzTraP2, band interpolation and Boltzmann transport, 2 runs (4 atoms, 3 bands): 17 s (264 irreducible k-points) and 25 s (133 irreducible k-points) on 4 vCPUs (AMD EPYC).", "Together these used 8.9 vCPU-minutes."]}}